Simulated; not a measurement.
{"reaction": "SiF4 + H2S → SiF3(SH) + HF", "what": "Exchange of F in silicon tetrafluoride with H2S, in the gas", "ligands": {"SH": "sulfanyl"}, "about": "Each species is calculated as one uncharged molecule in vacuum, in its lowest form found, whatever its form in a real solid, liquid or vapour. Molecules are chosen to fill series, and some have never been made.", "series": ["Exchange of F in MF4 with H2S, in the gas", "Exchange of X in SiX4 with H2S, in the gas", "Exchange of F in SiF4 with a co-reactant, in the gas"], "method": {"program": "The DFT code, in Gaussian basis sets, with all electrons and scalar relativity (X2C).", "structures": "Shapes, conformers and spins were searched with the learned potential OrbMol-v2. The lowest few of each spin were then relaxed in PBE0-D3(BJ), which also gave the harmonic vibrations. That used x2c-TZVPPall on C and H, and the energies' basis on other atoms.", "energies": "Single points on those structures, each with a search for lower electronic states, in x2c-TZVPPall (quadruple zeta from K on) with added diffuse functions, and with no counterpoise correction. Open shells are unrestricted, and so is a singlet where that lowers it. Each species has the spin that is lowest in ωB97M-V, which is the main method. ωB97M(2) is a double hybrid.", "CCSD(T)": "On restricted Hartree–Fock orbitals, in x2c-TZVPPall, plus MP2's change on going to x2c-QZVPPall with added diffuse functions. Hf to Hg instead have cc-pwCVTZ-PP and cc-pwCVQZ-PP, with core potentials. The valence is correlated, with any shells just under it, and the rest is frozen. It isn't extrapolated to a complete basis.", "thermal_terms": "An ideal gas at 1 bar, of rigid rotors with PBE0-D3(BJ)'s unscaled harmonic vibrations. The entropy of modes under about 100 cm⁻¹ is damped by Grimme's formula. Only one conformer counts, so entropies and free energies of floppy molecules are rough. All the methods share these terms, and the spin–orbit shift.", "charges_and_bond_orders": "Intrinsic charges and spin populations come from the DFT code's own form of intrinsic atomic orbitals, and bond orders are Wiberg–Mayer indices in similar orbitals.", "spin_orbit_coupling": "Only degenerate radicals' first-order lowering is counted, from their PBE0 orbitals, or for a free atom from the DFT code's built-in PBE atom."}, "check_against_measurements": "This reaction counts as unchecked, as the check had too few cases like it. On 30 measured exchange enthalpies (nearly all the mean, per ligand, of replacing all of a centre's halides, methyls or hydrides with HF or water), ωB97M-V is off by a mean of 5 kJ/mol (11%), and passes the marks that were set beforehand.", "check_of_the_search": "Of 139 random reactions that were searched again, with 2.5 times the effort and other random starts, 0 of 263 species and 2 of 32 saddles came out over 4 kJ/mol lower. The largest fall in a barrier was 41 kJ/mol (13%). The reaction enthalpies moved by a mean of 0.1 kJ/mol (0.04%). That leaves out 1 whose repeat hadn't ended.", "products_less_reactants": {"enthalpy_at_298_K_kJ_per_mol": {"ωB97M-V": 89.1, "PBE0-D3(BJ)": 79.9, "r²SCAN-D4": 91.0, "ωB97M(2)": 89.8, "CCSD(T)": 96.0}, "agreement": "The 5 values agree on its sign. They span 16 kJ/mol, or 18% of ωB97M-V's.", "its_parts_kJ_per_mol": {"ωB97M-V electronic energy": 85.1, "spin–orbit shift": 0.0, "PBE0-D3(BJ) zero-point energy": 2.1, "heating to 298 K": 1.9}, "PBE0-D3(BJ)_entropy_at_298_K_J_per_mol_K": 15, "ωB97M-V_Gibbs_energy_at_1_bar_kJ_per_mol": {"298 K": 85, "500 K": 81, "700 K": 77}, "D3(BJ)_dispersion's_part_of_PBE0's_value_kJ_per_mol": -3.6}, "barrier": {"path": "One step, in the reactant's spin, in which one molecule of the co-reactant binds to the centre, and passes a hydrogen to the leaving ligand's donor atom. No other mechanism was searched, and one may be faster. Any complex of the two reactants isn't calculated here. Where a Lewis acid meets a base such as NH3 or H2O, the barrier from their complex can be higher by 100 kJ/mol or more.", "search": "It's the lowest found in 16 tries with the learned potential OrbMol-v2, refined in PBE0-D3(BJ). It was followed downhill to both sides in PBE0-D3(BJ) too.", "check_against_measurements": "This kind of step is unchecked, as the check had no such case. A check on 9 measured activation energies (of β-hydride elimination from alkyls of B, Al and Ga, and of the decay of SiH4, Si2H6 and GeH4) missed its marks, as only 5 gave a saddle in PBE0. With ωB97M-V added for such saddles, 9 of the same cases give one, and ωB97M-V is off by a mean of 10 kJ/mol (6.3%), and most on Si2H6, whose saddle lies under its products. Its changes between like molecules are 83% off, and too few are clear for a verdict.", "from_the_separate_reactants_to_the_saddle_without_tunnelling": {"enthalpy_at_298_K_kJ_per_mol": {"ωB97M-V": 165.1, "PBE0-D3(BJ)": 150.0, "r²SCAN-D4": 148.0, "ωB97M(2)": 174.0, "CCSD(T)": 184.9}, "agreement": "The 5 values agree on its sign. They span 37 kJ/mol, or 22% of ωB97M-V's.", "its_parts_kJ_per_mol": {"ωB97M-V electronic energy": 169.1, "spin–orbit shift": 0.0, "PBE0-D3(BJ) zero-point energy": 0.2, "heating to 298 K": -4.3}, "PBE0-D3(BJ)_entropy_at_298_K_J_per_mol_K": -134, "ωB97M-V_Gibbs_energy_at_1_bar_kJ_per_mol": {"298 K": 205, "500 K": 233, "700 K": 260}, "D3(BJ)_dispersion's_part_of_PBE0's_value_kJ_per_mol": -8.1}, "saddle_in_PBE0-D3(BJ)": {"imaginary_wavenumber_cm⁻¹": 848, "breaking": [{"bond": "S–H", "length_Å": 1.555, "order": 0.58}, {"bond": "Si–F", "length_Å": 1.855, "order": 0.37}], "forming": [{"bond": "F–H", "length_Å": 1.224, "order": 0.3}, {"bond": "Si–S", "length_Å": 2.299, "order": 0.65}], "moving_hydrogen's_intrinsic_charge_e": 0.31, "centre's_intrinsic_charge_e": 1.9, "atoms_Å": "Si 0.000 0.000 0.000; F -1.296 -0.074 -1.326; F -0.649 1.347 0.499; F 0.996 -0.276 1.225; F 1.078 0.046 -1.155; S -1.165 -1.938 0.419; H -1.622 -1.150 -0.841; H -0.246 -2.675 -0.232"}}, "rates": {"method": "Transition-state theory for this one path, with no tunnelling or recrossing, for a free precursor molecule in 100 Pa of the co-reactant. It's capped where the step or its reverse would outrun the collisions of hard spheres 5 Å across. Where the two bind by over about 90 kJ/mol, most of the precursor can be held as their complex, and reacts more slowly than this. It's the forward rate alone, in the high-pressure limit, so a small molecule at a reactor's pressure can be far slower, and a surface far faster. The rates aren't checked against measurements, and an error of 10 kJ/mol changes one 8-fold at 300 °C. The methods share their entropies, whose error can be tenfold too, and isn't in the spread.", "200 °C": {"log10_of_the_rate_per_s": {"ωB97M-V": -15.3, "PBE0-D3(BJ)": -13.7, "r²SCAN-D4": -13.4, "ωB97M(2)": -16.3, "CCSD(T)": -17.5}, "spread_across_methods_in_powers_of_ten": 4.1, "in_ωB97M-V": {"set_by": "the saddle", "ΔH_kJ_per_mol": 166, "log10_of_the_prefactor_of_exp(−ΔH/RT)_per_s": 3.0}}, "300 °C": {"log10_of_the_rate_per_s": {"ωB97M-V": -12.1, "PBE0-D3(BJ)": -10.7, "r²SCAN-D4": -10.5, "ωB97M(2)": -12.9, "CCSD(T)": -13.9}, "spread_across_methods_in_powers_of_ten": 3.4, "in_ωB97M-V": {"set_by": "the saddle", "ΔH_kJ_per_mol": 167, "log10_of_the_prefactor_of_exp(−ΔH/RT)_per_s": 3.1}}, "400 °C": {"log10_of_the_rate_per_s": {"ωB97M-V": -9.8, "PBE0-D3(BJ)": -8.6, "r²SCAN-D4": -8.4, "ωB97M(2)": -10.5, "CCSD(T)": -11.3}, "spread_across_methods_in_powers_of_ten": 2.9, "in_ωB97M-V": {"set_by": "the saddle", "ΔH_kJ_per_mol": 168, "log10_of_the_prefactor_of_exp(−ΔH/RT)_per_s": 3.3}}}, "species": [{"species": "SiF4", "name": "silicon tetrafluoride", "formula": "F4Si", "spin": "singlet", "starts_relaxed": {"by the learned potential": 16, "by DFT, until clearly higher": 3}, "in_PBE0-D3(BJ)": {"bonds_to_the_centre": [{"ligand": "F", "count": 4, "distances_Å": {"Si–F": 1.561}, "bond_order": 0.7, "relaxed_force_constant_N_per_m": 631, "ligand's_intrinsic_charge_e": -0.54}], "angles_degrees": {"F–Si–F": [109]}, "centre's_charge_e": {"intrinsic": 2.17, "Bader": 3.35}, "dipole_moment_D": 0.0, "highest_filled_level_eV": -12.8, "orbital_gap_eV": 12.28, "zero_point_energy_kJ_per_mol": 33.0, "entropy_at_298_K_J_per_mol_K": 284, "strongest_harmonic_infrared_bands_[cm⁻¹,km/mol]": [[379, 132], [1026, 688]], "atoms_Å": "Si 0.000 0.000 0.000; F -0.203 -1.107 -1.082; F -1.383 0.619 0.378; F 0.654 -0.628 1.271; F 0.932 1.117 -0.567"}}, {"species": "H2S", "name": "hydrogen sulfide", "formula": "H2S", "smiles": "S", "spin": "singlet"}, {"species": "SiF3(SH)", "name": "trifluoro(sulfanyl)silane", "formula": "HF3SSi", "spin": "singlet", "starts_relaxed": {"by the learned potential": 24, "by DFT, until clearly higher": 3}, "in_PBE0-D3(BJ)": {"bonds_to_the_centre": [{"ligand": "F", "count": 3, "distances_Å": {"Si–F": 1.573}, "bond_order": 0.68, "relaxed_force_constant_N_per_m": 584, "ligand's_intrinsic_charge_e": -0.55}, {"ligand": "SH", "count": 1, "distances_Å": {"Si–S": 2.09}, "bond_order": 1.02, "relaxed_force_constant_N_per_m": 289, "ligand's_intrinsic_charge_e": -0.19}], "angles_degrees": {"F–Si–F": [106, 109], "F–Si–S": [108, 113]}, "centre's_charge_e": {"intrinsic": 1.83, "Bader": 3.2}, "dipole_moment_D": 1.58, "highest_filled_level_eV": -8.58, "orbital_gap_eV": 7.91, "zero_point_energy_kJ_per_mol": 50.2, "entropy_at_298_K_J_per_mol_K": 331, "strongest_harmonic_infrared_bands_[cm⁻¹,km/mol]": [[338, 36], [558, 79], [867, 229], [974, 169], [997, 165]], "atoms_Å": "Si 0.000 0.000 0.000; F 1.105 -0.931 -0.622; F -1.230 -0.889 0.409; F 0.630 0.613 1.305; S -0.687 1.454 -1.335; H 0.540 1.991 -1.465"}}, {"species": "HF", "name": "hydrogen fluoride", "formula": "HF", "smiles": "F", "spin": "singlet"}], "run_times": ["search over shapes, conformers and spins, with the learned potential OrbMol-v2, 4 runs (2 to 6 atoms): 10 to 18 s each on 4 vCPUs (AMD EPYC).", "PBE0-D3(BJ) relaxations and vibrations, in the DFT code, 4 runs (2 to 6 atoms): 4 to 97 s each on 4 vCPUs (AMD EPYC).", "single points in four functionals, with PBE0's charges and bond orders, in the DFT code, 5 runs (2 to 8 atoms): 9 to 46 s each on 4 vCPUs (AMD EPYC).", "CCSD(T) in a triple-zeta basis, and MP2 in a quadruple-zeta one, in the DFT code, 3 runs (5 to 8 atoms): 8 to 51 s each on 8 vCPUs (AMD EPYC).", "CCSD(T) in a triple-zeta basis, and MP2 in a quadruple-zeta one, in the DFT code, 2 runs (2 to 3 atoms): 3 to 7 s each on 4 vCPUs (AMD EPYC).", "search for the saddle point, with the learned potential OrbMol-v2 (8 atoms): 80 s on 4 vCPUs (AMD EPYC).", "PBE0-D3(BJ) saddle search and vibrations, in the DFT code (8 atoms): 294 s on 4 vCPUs (AMD EPYC)."]}